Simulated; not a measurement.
{"formula": "Ba3SrPd2", "space_group": "C2/m", "property": "plasma frequency and Fermi velocity", "method": {"name": "r²SCAN+rVV10", "program": "The DFT code and BoltzTraP2 26.3.1", "known_error": "In our tests on 28 metals, its plasma frequencies missed the measured ones by 13% in the median and were mostly too high, most of all in the magnets Fe and FeSn, at 1.7 and 2.6 times the measured."}, "notes": ["BoltzTraP2 interpolated the bands from 2318 irreducible k-points. The sums over the Fermi surface are at 300 K, without spin–orbit coupling. The plasma frequency is Drude's, unscreened. All electrons are taken to have one mean free path λ, which isn't calculated. Correlations that make electrons heavier are left out."], "values": {"plasma_frequency_eV": 1.98, "rms_fermi_velocity_1e5_m_per_s": 3.83, "resistivity_times_mean_free_path_1e-16_ohm_m2": 50.5, "lowest_plasma_frequency_eV": 1.92, "highest_plasma_frequency_eV": 2.01, "resistivity_times_mean_free_path_along_best_axis_1e-16_ohm_m2": 47.9, "resistivity_times_mean_free_path_along_worst_axis_1e-16_ohm_m2": 52.5}, "structure": {"cell": {"a": 19.542, "b": 4.538, "c": 14.74, "beta": 127.77}, "sites": [["Ba", "4i", 0.0603, 0, 0.1949], ["Ba", "4i", 0.1845, 0, 0.555], ["Ba", "4i", 0.3094, 0, 0.9431], ["Sr", "4i", 0.4405, 0, 0.3042], ["Pd", "4i", 0.124, 0, 0.8715], ["Pd", "4i", 0.3743, 0, 0.6244]], "relaxed_in": "r²SCAN+rVV10", "starting_structure": "a calculated one from the Alexandria database"}, "ground_state": {"method": "r²SCAN+rVV10", "program": "dft", "energy_above_hull_meV_per_atom": 15, "magnetic_order": "none"}, "notes_on_the_results": {"notes": ["The plasma frequency is 2.01 eV along b, 2.01 along [10−1] and 1.92 at 21° from [101], with a root mean square of 1.98. On their own k-mesh, these sums have 0.44 states per eV and atom at the Fermi level.", "The resistivity times λ is 47.9 × 10⁻¹⁶ Ω m² at 19° from c, 51.3 along b and 52.5 at 19° from the normal to the bc plane, with a harmonic mean of 50.5."]}, "run_times": {"this_property": ["r²SCAN+rVV10 single point with band energies, 10 runs (12 atoms, 96 k-points): from 28 s (bands at 128 k-points) to 79 s (bands at 1,159 k-points) on 16 vCPUs (AMD EPYC), summing to 7.6 min.", "BoltzTraP2, band interpolation and Boltzmann transport, 5 runs (12 atoms, 7 bands): from 3 s (50 irreducible k-points) to 20 s (2,318 irreducible k-points) on 4 vCPUs (AMD EPYC), summing to 36 s.", "Together these used 2.1 vCPU-hours."]}}